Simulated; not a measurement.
{"formula": "AgMn4O8", "space_group": "I4/m", "property": "surface energy and work function", "of": {"face": "(1 1 0)", "termination": "half a plane of Ag, with O at 0.31 Å beneath it as cut"}, "method": {"name": "r²SCAN on a slab", "program": "dft", "known_error": "In our r²SCAN tests on four faces of Fe and Ni, work functions were 0.25 to 1.0 eV too low, and Fe's mean surface energy matched measurement; other magnets' are untested."}, "notes": ["The slab was started in the crystal's magnetic order, and no other was tried at the face.", "The surface stress is rough: in our test on one face of a metal, it went from 0.8 to 1.9 N/m with the mesh and the thickness.", "The moments are sizes, for each element's outermost atoms, however deep those lie. Each is within a sphere whose radius is about 0.4 of its atom's shortest bond, so a change in that bond at the face changes the value by that alone.", "The cut leaves half of one plane on each side, and a face that ends in a whole plane can have very different values.", "The cut breaks 10.3 Ag–O (2.42 Å) and 10.3 Mn–O (1.95 Å) bonds per nm², for the two new faces together.", "The slab's atoms weren't shaken in DFT, so any distortion that orders the orbitals at the face may have been missed. In our tests with a U on six faces whose ions have a choice of orbitals, shaking lowered two surface energies, by 12 and 23%.", "The slab is bare and stoichiometric. A learned potential (PET-OMat) chose its cut and starting positions, from which r²SCAN relaxed it. A reconstruction may have been missed, and no other thickness was tried.", "The remaining notes are on the crystal's structure and ground state.", "Without a U, r²SCAN can turn an insulating oxide or halide with moments into a metal.", "r²SCAN can give a metal moments that are too large, or that the real one lacks, and can choose the wrong order."], "caution": "Some of these results are doubtful; see the notes after them.", "structure": {"cell": {"a": 9.685, "c": 2.843}, "sites": [["Ag", "2a", 0, 0, 0], ["Mn", "8h", 0.1674, 0.3511, 0], ["O", "8h", 0.1524, 0.8022, 0], ["O", "8h", 0.1625, 0.543, 0]], "relaxed_in": "r²SCAN", "starting_structure": "a calculated one from the Open Quantum Materials Database", "slab": {"atoms": 52, "thickness_A": 13.7, "surface_cell": {"a": 5.69, "b": 6.99, "gamma": 78.3}}}, "values": {"surface_energy_J_per_m2": 0.81, "work_function_eV": 5.71, "tensile_surface_stress_averaged_over_directions_N_per_m": -0.2, "outer_atoms_move_out_from_slab_middle_A": {"Ag": -0.4}, "moment_within_spheres_of_topmost_atoms_μB": {"Mn": 2.99}, "their_moment_within_spheres_in_the_crystal_μB": {"Mn": 2.4}}, "ground_state": {"method": "r²SCAN", "program": "dft", "energy_above_hull_meV_per_atom": 15, "magnetic_order": "antiferromagnetic"}, "notes_on_the_results": {"notes": ["In r²SCAN+U (U = 1.7 eV on Mn) the crystal is a metal. Here it's relaxed and cut without the U, which our slabs keep only for closed shells, or for magnets with a clear gap. The slab's d or f electrons may still have settled in other orbitals than the crystal's, which isn't checked directly.", "Another cut of this face gives 0.89 J/m², as the mean of its two sides.", "The remaining notes are on the crystal's structure and ground state.", "Against the structure on which the magnetic orders were first compared, the lowest one's relaxation strains the crystal by up to 2.1%.", "The ground state's Fermi level lies about 0.5 eV above a gap of about 1.0 eV, with 1 electron between them for every 13 atoms."]}, "run_times": {"this_property": ["The learned potential PET-OMat, first guess at the structure, which DFT may not use (13 atoms): 12 s on 4 vCPUs (AMD EPYC).", "The learned potential PET-OMat, screening and relaxations of candidate slabs, 4 runs: from 82 s (at most 96 atoms, 1 face) to 5.2 min (at most 96 atoms, 13 faces) on 16 vCPUs (AMD EPYC), summing to 10 min.", "r²SCAN relaxation in a fixed cell, 5 runs (spin-polarised, cell with vacuum): from 3.2 min (52 atoms, 42 k-points, 6 steps) to 15 min (78 atoms, 28 k-points, 9 steps) on 16 vCPUs (Intel Xeon), summing to 31 min.", "r²SCAN single point, 10 runs (spin-polarised): from 90 s (13 atoms, 1,596 k-points) to 8.0 min (78 atoms, 60 k-points, cell with vacuum) on 16 vCPUs (Intel Xeon), summing to 37 min.", "Together these used 21 vCPU-hours.", "These runs were for 5 cuts of its faces together."]}}